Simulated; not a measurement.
{"formula": "Mg2Au4InSn", "space_group": "R-3m", "property": "Mössbauer parameters", "of": {"nucleus": "119Sn"}, "method": {"name": "r²SCAN", "program": "dft", "known_error": "In our tests its isomer shifts missed 27 measured ones by 0.12 mm/s on average, and its splittings were typically a quarter off, and too large for tin(II)."}, "notes": ["The parameters are for atoms at rest. Velocities are for the γ ray of 23.87 keV. The splitting has the sign of eQVzz, for the excited level's tabulated quadrupole moment Q of −132 mb (Stone, IAEA, INDC(NDS)-0833, 2021).", "The isomer shift is against CaSnO₃ or SnO₂, from the density at the nucleus by a straight line that is fitted to the measured shifts of 27 sites. How well it ranks similar crystals hasn't been tested.", "Spin–orbit coupling is left out, which can move the gradients at and beside Au, In and Sn. In our tests it moved some heavy elements' by next to nothing, and Bi's in Bi₂Se₃ by over half."], "values": {"sites": {"Sn": {"isomer_shift_mm_per_s": 2.24, "quadrupole_splitting_mm_per_s": -0.08, "Vzz_1e21_V_per_m2": 0.98, "asymmetry": 0, "Vzz_axis": "along c (towards a neighbouring Au)"}}}, "structure": {"cell": {"a": 4.748, "c": 23.402}, "sites": [["Mg", "6c", 0, 0, 0.2501], ["Au", "6c", 0, 0, 0.1229], ["Au", "6c", 0, 0, 0.3724], ["In", "3a", 0, 0, 0], ["Sn", "3b", 0, 0, 0.5]], "relaxed_in": "r²SCAN", "starting_structure": "a calculated one from the Alexandria database"}, "ground_state": {"method": "r²SCAN", "program": "dft", "energy_above_hull_meV_per_atom": 86, "magnetic_order": "none"}, "notes_on_the_results": {"notes": ["At Sn, a coarser mesh of k-points changes the quadrupole splitting by 0.01 mm/s.", "By Löwdin's projections, Sn's valence shell holds 1.74 s and 3.32 p electrons, of which the p orbital along the axis of Vzz holds 1.10 electrons, and the two across it 1.11 each on average. These counts move charge from anions to cations, so they compare only between sites with like neighbours, and to about 0.03 electron. In our tests an imbalance of under 0.2 electron followed the gradient poorly. In a few test crystals an s electron was worth about +3.6 mm/s of shift, and a p electron −0.4."]}, "run_times": {"this_property": ["r²SCAN single point with electric field gradients, 2 runs (8 atoms): 8 s (1,323 k-points) and 17 s (2,916 k-points) on 16 vCPUs (AMD EPYC).", "r²SCAN single point (8 atoms, 784 k-points): 27 s on 4 vCPUs (AMD EPYC).", "Together these used 8.5 vCPU-minutes."]}}